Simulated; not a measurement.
{"formula": "BaSrAuBi", "space_group": "F-43m", "property": "piezoelectric response", "method": {"name": "r²SCAN+rVV10, from the Berry phases and stresses of strained cells, the Born charges and the vibrations at Γ, at 0 K, with the response to a field in r²SCAN", "program": "dft", "known_error": "In our tests of r²SCAN on three crystals like wurtzite, d₃₃ was 2 to 20% from the measured one, and a soft crystal's coefficients, or those whose electrons' and atoms' parts largely cancel, can be much further off."}, "notes": ["The coefficients are the independent ones of one domain, in Voigt's notation, with x along a and y in the plane of a and b. e is for a held strain, and d for a free crystal. Both change sign in the inverted crystal.", "The values leave out spin–orbit coupling.", "The remaining notes are on the crystal's structure and ground state.", "Without spin–orbit coupling, the gap in r²SCAN+rVV10 of a compound of Pb, Bi or Po can be far wider than the real one, as it is in PbTe and Bi₂Te₃.", "With spin–orbit coupling a gap in r²SCAN+rVV10 is usually too narrow, so it needn't be nearer the real one than the gap without."], "caution": "Some of these results are doubtful; see the notes after them.", "structure": {"cell": {"a": 8.105}, "sites": [["Ba", "4a", 0, 0, 0], ["Sr", "4b", 0.5, 0.5, 0.5], ["Au", "4c", 0.25, 0.25, 0.25], ["Bi", "4d", 0.75, 0.75, 0.75]], "relaxed_in": "r²SCAN+rVV10", "starting_structure": "a calculated one from the Alexandria database"}, "values": {"largest_longitudinal_e_C_per_m2": 0.17, "largest_longitudinal_d_pC_per_N": 6.3, "largest_shear_d_pC_per_N": 10.9, "size_of_hydrostatic_d_pC_per_N": 0.0, "largest_longitudinal_g_mV_m_per_N": 23.4, "largest_thickness_coupling_k2_percent": 0.2, "largest_shear_thickness_coupling_k2_percent": 0.6, "largest_clamped_film_e31f_C_per_m2": 0.21, "largest_harvesting_figure_GPa": 0.17, "e_C_per_m2": {"e14": 0.15}, "d_pC_per_N": {"d14": 10.9}, "elastic_constants_GPa": {"C11": 75.0, "C12": 19.2, "C44": 13.8}}, "ground_state": {"method": "r²SCAN+rVV10", "program": "dft", "energy_above_hull_meV_per_atom": 44, "magnetic_order": "none"}, "notes_on_the_results": {"notes": ["The longitudinal e is largest in size along [111], at +0.17 C/m². Of that, +0.08 comes from the electrons with the atoms held, and +0.09 from the atoms' shifts, to which the vibration at 39 cm⁻¹ (69% Au and 17% Bi, by kinetic energy) gives +0.19.", "A plate's most nearly longitudinal thickness vibration has a coupling k² of up to 0.2%, with the plate's normal along [111]. Along it, the static permittivity with the cell held is 30.1, and the stiffness against stretching is 56 GPa. A shear thickness vibration's k² is up to 0.6%, with the normal along [110]. Its motion is along (x, y, z) = (0.00, 0.00, 1.00), with an e of 0.15 C/m² in size and a stiffness at zero field of 13.8 GPa. The static permittivity along that normal is 30.1.", "In a film that its substrate holds in the plane, the transverse coefficient e₃₁,f, which is the charge on its faces for a stretch in the plane, is up to 0.21 C/m² in size, with the film's normal along (x, y, z) = (0.40, 0.40, 0.82). With that normal, e₃₁,f is −0.21 C/m² for a stretch along (x, y, z) = (0.71, −0.71, 0.00), against −0.07 for one across that. Of the −0.21, −0.10 comes from the electrons with the atoms held, and −0.11 from the atoms' shifts, to which the vibration at 39 cm⁻¹ (69% Au and 17% Bi, by kinetic energy) gives −0.23. The harvesting figure e₃₁,f²/ε is up to 0.17 GPa, with the normal along (x, y, z) = (0.40, 0.40, 0.82), where the film's relative permittivity is 30.2.", "In size, the largest longitudinal d is 6.3 pC/N, along [111]. The largest voltage coefficient g of a plate with electrodes on its faces, which is d over the free crystal's permittivity, both along its normal, is 23.4 mV m/N, along [111]. The largest shear coefficient of any cut is 10.9 pC/N in size, with the field along [001], and the shear in the plane normal to the field. The crystal isn't polar, so an equal pressure on all sides gives no polarisation.", "A run warned that its k-mesh is coarse for the Berry phase, since the states at two neighbouring points overlap by only 0.68. So e and the figures that follow from it may be off, by an amount that we haven't tested."]}, "run_times": {"this_property": ["r²SCAN+rVV10 finite-difference Γ-point phonons with their ground state (4 atoms, 6×6×6 k-mesh): 11 s on 16 vCPUs (AMD EPYC).", "r²SCAN DFPT permittivity and Born charges with their ground state (4 atoms, 6×6×6 k-mesh, 10×10×10 k-mesh for the density and further k-points of its own for the field's response): 73 s on 4 vCPUs (AMD EPYC).", "r²SCAN+rVV10 single point with Berry-phase polarisation, 3 runs (4 atoms, 6×6×6 k-mesh): 13 to 22 s each on 4 vCPUs (Intel Xeon), summing to 57 s.", "Together these used 12 vCPU-minutes."]}}